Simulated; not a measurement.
{"formula": "Cu3ZnF8", "space_group": "Cm", "property": "Bader charges", "method": {"name": "r²SCAN+U (U = 3 eV on Cu), with Bader's analysis of the density", "program": "our DFT code", "known_error": "In our tests on over 100 crystals, our DFT code's and VASP's mean charges of an element differed by 0.01 e in the median, and by about 0.3 e at most, in perchlorates, where our DFT code's match a calculation with all the electrons."}, "notes": ["A Bader charge is not an oxidation state: in a salt it's usually smaller, and in an alloy it also counts how the atoms share the space.", "Our own script averages the atoms' charges, and gives any maximum of the density on a bond between two like atoms of a non-metal or metalloid to those atoms.", "The remaining notes are on the crystal's structure and ground state.", "In our tests on five chlorides and bromides, the gap in r²SCAN with a U was up to 1.5 eV too narrow. We have tested no fluoride, whose gap may be several eV too narrow.", "r²SCAN+U can choose the wrong magnetic order, or give one to a crystal that really has none."], "structure": {"cell": {"a": 13.474, "b": 3.833, "c": 6.598, "beta": 110.52}, "sites": [["Cu", "2a", 0, 0, 0], ["Cu", "2a", 0.0967, 0, 0.5875], ["Cu", "2a", 0.2994, 0, 0.0049], ["Zn", "2a", 0.3915, 0, 0.5945], ["F", "2a", 0.0762, 0, 0.2961], ["F", "2a", 0.1303, 0, 0.8865], ["F", "2a", 0.267, 0, 0.6942], ["F", "2a", 0.3135, 0, 0.2947], ["F", "2a", 0.4766, 0, 0.9662], ["F", "2a", 0.5401, 0, 0.5699], ["F", "2a", 0.8345, 0, 0.0159], ["F", "2a", 0.9229, 0, 0.681]], "relaxed_in": "r²SCAN+U (U = 3 eV on Cu)", "starting_structure": "a calculated one from the Alexandria database"}, "values": {"mean_charges_e": {"Cu": 1.46, "Zn": 1.53, "F": -0.74}, "mean_basin_volumes_Å3": {"Cu": 9.6, "Zn": 9.0, "F": 14.4}}, "ground_state": {"method": "r²SCAN+U", "program": "our DFT code", "energy_above_hull_meV_per_atom": 77, "magnetic_order": "antiferromagnetic"}, "notes_on_the_results": {"notes": ["The basins leave out 4% of the cell, where the density is under 0.001 electrons per bohr³."]}, "run_times": {"this_property": ["Our DFT code, r²SCAN+U single point with Bader charges (24 atoms, 144 k-points, spin-polarised): 2.8 min on 16 vCPUs (AMD EPYC)."]}}